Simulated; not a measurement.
{"material": "amorphous Ti₀.₈Y₀.₂O₁.₆₃N₀.₁₈ on 4H-SiC", "family": "amorphous insulators on GaN and silicon carbide", "design": {"channel": "4H-SiC", "host": "Ti", "guest": "Y", "share": 0.2, "nitrogen": 0.1}, "what": "one periodic stack of amorphous Ti₀.₈Y₀.₂O₁.₆₃N₀.₁₈ and 4H-SiC(0001), with two interfaces", "formula": "Ti28Y7C120H24N7O68Si120", "method": "Quenched from the melt with the learned potential PET-MAD, and partly relaxed in r²SCAN with the channel's inner planes held. The barriers use this stack's line-up, HSE06 edges for the channel, and dielectric-dependent PBE0 edges for the vibrating glass. The channel is two mirrored halves, whose backs are capped with hydrogen and face each other across a gap.", "check_against_measurements": {"summary": "Barriers for holes were compared with 18 photoemission values from three groups, mostly of simple oxides on GaN. A change of insulator within one group's values was 0.63 eV off, against 1.03 eV for predicting no change, but among the metal oxides alone it was hardly better than predicting no change. Barriers for electrons failed the same check (1.6 eV off, no better than no change), and oxynitrides, the interface's own dipole and the other properties are unchecked.", "properties": {"barrier for holes": {"bar": "missed, with an error in a change of 0.63 eV, where 0.5 was allowed and predicting no change gives 1.03", "least_change_taken_as_resolved": "0.65 eV"}}, "failed": {"barrier for electrons": "an error in a change of 1.63 eV, against a bar of 0.50 and 1.60 for predicting no change"}}, "known_limit": "Against 12 measured cases on GaN and SiC, ten of this method's conduction edges were within about 0.8 eV, as often high as low. MgO's was about 3 eV too low, and that of an oxide of Al and Ti 1.5 eV too high. So a change in the barrier for electrons between insulators was no better than predicting none.", "caveats": ["By our own rule, a cell is partly crystallised if its cations' strongest Bragg peak is over half a perfect crystal's. Glassy ones have 0.15 to 0.4 of it, and some lie between.", "The hybrid's gaps of these glasses can miss those of real films by about 2 eV either way. Silica's is 9.9 eV against a measured 8.9 (Afanas'ev and Stesmans, 2000), and MgO's barriers on GaN are 2.3 eV for holes and 0.1 for electrons, against a measured 1.2 and 2.8 (Supardan and colleagues, 2019)."], "quench_ps": 13.8, "partly_crystallised": false, "strongest_bragg_peak_of_the_cations": 0.3, "barriers_ev": {"electrons": -0.669, "holes": 1.476}, "r2scan_gap_at_one_k_point_ev": 1.731, "largest_force_left_ev_angstrom": 0.134, "structure_from_learned_potential": {"lattice_angstrom": [[9.228, 5.328, 0.0], [-9.228, 5.328, 0.0], [0.0, 0.0, 43.778]], "sites_fractional": [["Si", 0.9987, 0.4994, 0.627], ["Si", 0.1666, 0.8343, 0.6256], ["Si", 0.0002, 0.0016, 0.627], ["Si", 0.1669, 0.3317, 0.628], ["Si", 0.3343, 0.67, 0.6257], ["Si", 0.3332, 0.1679, 0.6256], ["Si", 0.5016, 0.5054, 0.6255], ["Si", 0.6679, 0.837, 0.6272], ["Si", 0.4992, 0.0028, 0.6254], ["Si", 0.6678, 0.3371, 0.6256], ["Si", 0.8339, 0.6692, 0.6257], ["Si", 0.8345, 0.1714, 0.628], ["C", 0.1657, 0.6664, 0.6122], ["C", 0.3325, 0.0008, 0.6112], ["C", 0.167, 0.1671, 0.6116], ["C", 0.3326, 0.5017, 0.6124], ["C", 0.5015, 0.8364, 0.6117], ["C", 0.5004, 0.3366, 0.6118], ["C", 0.6688, 0.6715, 0.6116], ["C", 0.8332, 0.0035, 0.613], ["C", 0.6675, 0.1693, 0.6121], ["C", 0.8345, 0.5025, 0.6115], ["C", 0.0004, 0.8346, 0.6119], ["C", 0.001, 0.3347, 0.6127], ["Si", 0.1662, 0.6662, 0.5687], ["Si", 0.3328, 0.0, 0.5683], ["Si", 0.1665, 0.1667, 0.5688], ["Si", 0.3327, 0.4999, 0.5689], ["Si", 0.5006, 0.8339, 0.5686], ["Si", 0.4999, 0.3339, 0.5686], ["Si", 0.6672, 0.6679, 0.5685], ["Si", 0.8332, 0.0009, 0.5693], ["Si", 0.6671, 0.167, 0.5688], ["Si", 0.8336, 0.5004, 0.5685], ["Si", 0.0001, 0.8337, 0.5687], ["Si", 0.0001, 0.3333, 0.5692], ["C", 0.1667, 0.5, 0.5542], ["C", 0.3333, 0.8333, 0.5542], ["C", 0.1667, 1.0, 0.5542], ["C", 0.3333, 0.3333, 0.5542], ["C", 0.5, 0.6667, 0.5542], ["C", 0.5, 0.1667, 0.5542], ["C", 0.6667, 0.5, 0.5542], ["C", 0.8333, 0.8333, 0.5542], ["C", 0.6667, 1.0, 0.5542], ["C", 0.8333, 0.3333, 0.5542], ["C", 0.0, 0.6667, 0.5542], ["C", 0.0, 0.1667, 0.5542], ["Si", 0.1667, 0.5, 0.511], ["Si", 0.3333, 0.8333, 0.511], ["Si", 0.1667, 1.0, 0.511], ["Si", 0.3333, 0.3333, 0.511], ["Si", 0.5, 0.6667, 0.511], ["Si", 0.5, 0.1667, 0.511], ["Si", 0.6667, 0.5, 0.511], ["Si", 0.8333, 0.8333, 0.511], ["Si", 0.6667, 1.0, 0.511], ["Si", 0.8333, 0.3333, 0.511], ["Si", 0.0, 0.6667, 0.511], ["Si", 0.0, 0.1667, 0.511], ["C", 0.1667, 0.6667, 0.4965], ["C", 0.3333, 0.0, 0.4965], ["C", 0.1667, 0.1667, 0.4965], ["C", 0.3333, 0.5, 0.4965], ["C", 0.5, 0.8333, 0.4965], ["C", 0.5, 0.3333, 0.4965], ["C", 0.6667, 0.6667, 0.4965], ["C", 0.8333, 0.0, 0.4965], ["C", 0.6667, 0.1667, 0.4965], ["C", 0.8333, 0.5, 0.4965], ["C", 0.0, 0.8333, 0.4965], ["C", 0.0, 0.3333, 0.4965], ["Si", 0.1667, 0.6667, 0.4534], ["Si", 0.3333, 0.0, 0.4534], ["Si", 0.1667, 0.1667, 0.4534], ["Si", 0.3333, 0.5, 0.4534], ["Si", 0.5, 0.8333, 0.4534], ["Si", 0.5, 0.3333, 0.4534], ["Si", 0.6667, 0.6667, 0.4534], ["Si", 0.8333, 0.0, 0.4534], ["Si", 0.6667, 0.1667, 0.4534], ["Si", 0.8333, 0.5, 0.4534], ["Si", 0.0, 0.8333, 0.4534], ["Si", 0.0, 0.3333, 0.4534], ["C", 1.0, 0.5, 0.4392], ["C", 0.1667, 0.8333, 0.4392], ["C", 0.0, 0.0, 0.4392], ["C", 0.1667, 0.3333, 0.4392], ["C", 0.3333, 0.6667, 0.4392], ["C", 0.3333, 0.1667, 0.4392], ["C", 0.5, 0.5, 0.4392], ["C", 0.6667, 0.8333, 0.4392], ["C", 0.5, 1.0, 0.4392], ["C", 0.6667, 0.3333, 0.4392], ["C", 0.8333, 0.6667, 0.4392], ["C", 0.8333, 0.1667, 0.4392], ["Si", 1.0, 0.5, 0.3959], ["Si", 0.1667, 0.8333, 0.3959], ["Si", 0.0, 0.0, 0.3959], ["Si", 0.1667, 0.3333, 0.3959], ["Si", 0.3333, 0.6667, 0.3959], ["Si", 0.3333, 0.1667, 0.3959], ["Si", 0.5, 0.5, 0.3959], ["Si", 0.6667, 0.8333, 0.3959], ["Si", 0.5, 1.0, 0.3959], ["Si", 0.6667, 0.3333, 0.3959], ["Si", 0.8333, 0.6667, 0.3959], ["Si", 0.8333, 0.1667, 0.3959], ["C", 0.1667, 0.6667, 0.3815], ["C", 0.3333, 0.0, 0.3815], ["C", 0.1667, 0.1667, 0.3815], ["C", 0.3333, 0.5, 0.3815], ["C", 0.5, 0.8333, 0.3815], ["C", 0.5, 0.3333, 0.3815], ["C", 0.6667, 0.6667, 0.3815], ["C", 0.8333, 0.0, 0.3815], ["C", 0.6667, 0.1667, 0.3815], ["C", 0.8333, 0.5, 0.3815], ["C", 0.0, 0.8333, 0.3815], ["C", 0.0, 0.3333, 0.3815], ["H", 0.1667, 0.6667, 0.3571], ["H", 0.3333, 0.0, 0.3571], ["H", 0.1667, 0.1667, 0.3571], ["H", 0.3333, 0.5, 0.3571], ["H", 0.5, 0.8333, 0.3571], ["H", 0.5, 0.3333, 0.3571], ["H", 0.6667, 0.6667, 0.3571], ["H", 0.8333, 0.0, 0.3571], ["H", 0.6667, 0.1667, 0.3571], ["H", 0.8333, 0.5, 0.3571], ["H", 0.0, 0.8333, 0.3571], ["H", 0.0, 0.3333, 0.3571], ["Si", 0.0019, 0.5042, 0.9993], ["Si", 0.1686, 0.8369, 0.0002], ["Si", 0.9984, 0.0008, 0.0006], ["Si", 0.1659, 0.3365, 0.9982], ["Si", 0.3318, 0.67, 0.9994], ["Si", 0.3326, 0.1694, 0.0009], ["Si", 0.5004, 0.5036, 0.0001], ["Si", 0.6684, 0.8352, 0.0], ["Si", 0.5007, 0.0063, 0.9996], ["Si", 0.6695, 0.336, 0.9995], ["Si", 0.8322, 0.6661, 0.9999], ["Si", 0.835, 0.1678, 0.999], ["C", 0.1661, 0.6687, 0.0146], ["C", 0.3345, 0.0032, 0.0151], ["C", 0.1656, 0.1691, 0.014], ["C", 0.3333, 0.5028, 0.0136], ["C", 0.501, 0.8372, 0.013], ["C", 0.5019, 0.3364, 0.0137], ["C", 0.6675, 0.669, 0.0146], ["C", 0.8325, 0.0019, 0.0147], ["C", 0.6688, 0.1693, 0.0139], ["C", 0.8346, 0.5017, 0.0142], ["C", 0.9994, 0.8337, 0.0139], ["C", 0.9992, 0.3358, 0.0135], ["Si", 0.1663, 0.6666, 0.0574], ["Si", 0.3336, 0.0003, 0.0577], ["Si", 0.1663, 0.1673, 0.0572], ["Si", 0.333, 0.5004, 0.057], ["Si", 0.5001, 0.8341, 0.057], ["Si", 0.5006, 0.334, 0.0572], ["Si", 0.6669, 0.6672, 0.0575], ["Si", 0.8331, 0.0005, 0.0575], ["Si", 0.6672, 0.1672, 0.0572], ["Si", 0.8337, 0.5002, 0.0573], ["Si", 0.9998, 0.8332, 0.0573], ["Si", 0.9998, 0.3338, 0.0569], ["C", 0.1667, 0.5, 0.0718], ["C", 0.3333, 0.8333, 0.0718], ["C", 0.1667, 1.0, 0.0718], ["C", 0.3333, 0.3333, 0.0718], ["C", 0.5, 0.6667, 0.0718], ["C", 0.5, 0.1667, 0.0718], ["C", 0.6667, 0.5, 0.0718], ["C", 0.8333, 0.8333, 0.0718], ["C", 0.6667, 1.0, 0.0718], ["C", 0.8333, 0.3333, 0.0718], ["C", 0.0, 0.6667, 0.0718], ["C", 0.0, 0.1667, 0.0718], ["Si", 0.1667, 0.5, 0.115], ["Si", 0.3333, 0.8333, 0.115], ["Si", 0.1667, 1.0, 0.115], ["Si", 0.3333, 0.3333, 0.115], ["Si", 0.5, 0.6667, 0.115], ["Si", 0.5, 0.1667, 0.115], ["Si", 0.6667, 0.5, 0.115], ["Si", 0.8333, 0.8333, 0.115], ["Si", 0.6667, 1.0, 0.115], ["Si", 0.8333, 0.3333, 0.115], ["Si", 0.0, 0.6667, 0.115], ["Si", 0.0, 0.1667, 0.115], ["C", 0.1667, 0.6667, 0.1294], ["C", 0.3333, 0.0, 0.1294], ["C", 0.1667, 0.1667, 0.1294], ["C", 0.3333, 0.5, 0.1294], ["C", 0.5, 0.8333, 0.1294], ["C", 0.5, 0.3333, 0.1294], ["C", 0.6667, 0.6667, 0.1294], ["C", 0.8333, 0.0, 0.1294], ["C", 0.6667, 0.1667, 0.1294], ["C", 0.8333, 0.5, 0.1294], ["C", 0.0, 0.8333, 0.1294], ["C", 0.0, 0.3333, 0.1294], ["Si", 0.1667, 0.6667, 0.1726], ["Si", 0.3333, 0.0, 0.1726], ["Si", 0.1667, 0.1667, 0.1726], ["Si", 0.3333, 0.5, 0.1726], ["Si", 0.5, 0.8333, 0.1726], ["Si", 0.5, 0.3333, 0.1726], ["Si", 0.6667, 0.6667, 0.1726], ["Si", 0.8333, 0.0, 0.1726], ["Si", 0.6667, 0.1667, 0.1726], ["Si", 0.8333, 0.5, 0.1726], ["Si", 0.0, 0.8333, 0.1726], ["Si", 0.0, 0.3333, 0.1726], ["C", 1.0, 0.5, 0.1868], ["C", 0.1667, 0.8333, 0.1868], ["C", 0.0, 0.0, 0.1868], ["C", 0.1667, 0.3333, 0.1868], ["C", 0.3333, 0.6667, 0.1868], ["C", 0.3333, 0.1667, 0.1868], ["C", 0.5, 0.5, 0.1868], ["C", 0.6667, 0.8333, 0.1868], ["C", 0.5, 1.0, 0.1868], ["C", 0.6667, 0.3333, 0.1868], ["C", 0.8333, 0.6667, 0.1868], ["C", 0.8333, 0.1667, 0.1868], ["Si", 1.0, 0.5, 0.2301], ["Si", 0.1667, 0.8333, 0.2301], ["Si", 0.0, 0.0, 0.2301], ["Si", 0.1667, 0.3333, 0.2301], ["Si", 0.3333, 0.6667, 0.2301], ["Si", 0.3333, 0.1667, 0.2301], ["Si", 0.5, 0.5, 0.2301], ["Si", 0.6667, 0.8333, 0.2301], ["Si", 0.5, 1.0, 0.2301], ["Si", 0.6667, 0.3333, 0.2301], ["Si", 0.8333, 0.6667, 0.2301], ["Si", 0.8333, 0.1667, 0.2301], ["C", 0.1667, 0.6667, 0.2445], ["C", 0.3333, 0.0, 0.2445], ["C", 0.1667, 0.1667, 0.2445], ["C", 0.3333, 0.5, 0.2445], ["C", 0.5, 0.8333, 0.2445], ["C", 0.5, 0.3333, 0.2445], ["C", 0.6667, 0.6667, 0.2445], ["C", 0.8333, 0.0, 0.2445], ["C", 0.6667, 0.1667, 0.2445], ["C", 0.8333, 0.5, 0.2445], ["C", 0.0, 0.8333, 0.2445], ["C", 0.0, 0.3333, 0.2445], ["H", 0.1667, 0.6667, 0.2689], ["H", 0.3333, 0.0, 0.2689], ["H", 0.1667, 0.1667, 0.2689], ["H", 0.3333, 0.5, 0.2689], ["H", 0.5, 0.8333, 0.2689], ["H", 0.5, 0.3333, 0.2689], ["H", 0.6667, 0.6667, 0.2689], ["H", 0.8333, 0.0, 0.2689], ["H", 0.6667, 0.1667, 0.2689], ["H", 0.8333, 0.5, 0.2689], ["H", 0.0, 0.8333, 0.2689], ["H", 0.0, 0.3333, 0.2689], ["O", 0.2837, 0.8699, 0.7732], ["O", 0.8053, 0.8264, 0.9126], ["O", 0.4798, 0.0707, 0.8101], ["Ti", 0.674, 0.5071, 0.6909], ["O", 0.5042, 0.2755, 0.7754], ["O", 0.8333, 0.6646, 0.6637], ["O", 0.3411, 0.1655, 0.6632], ["N", 0.1849, 0.8473, 0.9613], ["N", 0.8351, 0.5202, 0.7107], ["O", 0.7038, 0.8674, 0.8557], ["Y", 0.4847, 0.0782, 0.7561], ["Ti", 0.6843, 0.2095, 0.8144], ["O", 0.6823, 0.08, 0.7768], ["O", 0.6504, 0.172, 0.7129], ["Ti", 0.9997, 0.707, 0.6936], ["O", 0.534, 0.6528, 0.9039], ["Ti", 0.6974, 0.9184, 0.7836], ["Ti", 0.4876, 0.669, 0.6899], ["O", 0.4872, 0.0066, 0.663], ["O", 0.212, 0.5596, 0.9078], ["O", 0.8679, 0.7167, 0.8559], ["O", 0.341, 0.5211, 0.711], ["Ti", 0.292, 0.5047, 0.8777], ["O", 0.3856, 0.501, 0.7723], ["Y", 0.1551, 0.1537, 0.6946], ["Ti", 0.9104, 0.9017, 0.7506], ["O", 0.3549, 0.1567, 0.8557], ["O", 0.0643, 0.3036, 0.7951], ["O", 0.3127, 0.8618, 0.9113], ["Ti", 0.203, 0.7075, 0.9355], ["O", 0.6856, 0.3382, 0.9618], ["O", 0.0094, 0.1295, 0.9118], ["Ti", 0.9985, 0.2241, 0.838], ["O", 0.8322, 0.1569, 0.9609], ["O", 0.5109, 0.5198, 0.9628], ["Ti", 0.2334, 0.2956, 0.7828], ["O", 0.7152, 0.8583, 0.7454], ["O", 0.7, 0.5368, 0.9103], ["O", 0.2526, 0.2717, 0.7413], ["Ti", 0.8388, 0.5164, 0.9332], ["O", 0.168, 0.3172, 0.6645], ["Ti", 0.8539, 0.9904, 0.9351], ["O", 0.6593, 0.8352, 0.6652], ["Y", 0.5371, 0.3577, 0.8792], ["O", 0.5752, 0.5618, 0.8521], ["Y", 0.0278, 0.3448, 0.9254], ["O", 0.5024, 0.3356, 0.7109], ["Ti", 0.4295, 0.453, 0.7346], ["O", 0.0822, 0.5765, 0.77], ["O", 0.9356, 0.3292, 0.7283], ["Y", 0.8201, 0.5726, 0.8105], ["O", 0.6785, 0.8308, 0.962], ["O", 0.7127, 0.0455, 0.9105], ["Ti", 0.845, 0.3621, 0.6938], ["O", 0.9662, 0.7568, 0.7795], ["O", 0.331, 0.3519, 0.8909], ["Ti", 0.9752, 0.3868, 0.7677], ["O", 0.9962, 0.5715, 0.841], ["O", 0.0512, 0.0924, 0.849], ["O", 0.2106, 0.0359, 0.9043], ["O", 0.9843, 0.4933, 0.6647], ["O", 0.0044, 0.5163, 0.9608], ["Ti", 0.4937, 0.5847, 0.812], ["Ti", 0.3505, 0.0059, 0.8777], ["Ti", 0.3156, 0.0184, 0.9394], ["O", 0.369, 0.3706, 0.8178], ["O", 0.3396, 0.6093, 0.8422], ["O", 0.658, 0.6273, 0.7953], ["O", 0.3214, 0.6802, 0.9624], ["O", 0.1691, 0.7121, 0.7141], ["O", 0.1569, 0.3405, 0.9618], ["O", 0.3477, 0.6885, 0.6633], ["Ti", 0.7074, 0.7201, 0.8743], ["O", 0.999, 0.9982, 0.6637], ["Ti", 0.6364, 0.6575, 0.9365], ["O", 0.2284, 0.1285, 0.7935], ["Ti", 0.5075, 0.1842, 0.688], ["N", 0.6667, 0.3403, 0.6652], ["O", 0.4889, 0.8321, 0.7102], ["Ti", 0.6688, 0.0065, 0.8696], ["N", 0.1024, 0.3382, 0.8694], ["O", 0.8155, 0.3472, 0.9146], ["O", 0.8165, 0.6463, 0.9623], ["O", 0.4816, 0.9442, 0.8603], ["Ti", 0.026, 0.7011, 0.8678], ["Ti", 0.6517, 0.172, 0.9324], ["O", 0.8298, 0.1812, 0.6658], ["O", 0.522, 0.7809, 0.8013], ["Ti", 0.1598, 0.169, 0.8838], ["Y", 0.3398, 0.806, 0.8197], ["O", 0.33, 0.1634, 0.9637], ["O", 0.6049, 0.6115, 0.7158], ["N", 0.7884, 0.1597, 0.8418], ["N", 0.0138, 0.83, 0.7235], ["O", 0.006, 0.6444, 0.91], ["O", 0.6341, 0.3358, 0.8339], ["O", 0.2028, 0.8491, 0.8534], ["O", 0.9564, 0.0534, 0.7256], ["N", 0.5053, 0.1488, 0.907], ["Ti", 0.4094, 0.2131, 0.8115], ["Ti", 0.108, 0.7578, 0.7556], ["O", 0.5031, 0.0319, 0.962], ["O", 0.1679, 0.8249, 0.6634], ["O", 0.9775, 0.9913, 0.9636], ["O", 0.3592, 0.0108, 0.7123], ["Y", 0.7386, 0.0115, 0.7025], ["Ti", 0.3313, 0.8433, 0.6924], ["O", 0.5171, 0.529, 0.6626], ["O", 0.8835, 0.9669, 0.7894], ["O", 0.8194, 0.3677, 0.7898]]}, "structure_after_r2scan": {"lattice_angstrom": [[9.228, 5.328, 0.0], [-9.228, 5.328, 0.0], [0.0, 0.0, 43.778]], "sites_fractional": [["Si", 0.9982, 0.4974, 0.6266], ["Si", 0.1659, 0.8323, 0.6258], ["Si", 0.0001, 0.0016, 0.6273], ["Si", 0.1672, 0.3329, 0.6269], ["Si", 0.3349, 0.6685, 0.6254], ["Si", 0.3332, 0.1662, 0.6254], ["Si", 0.5018, 0.5041, 0.6253], ["Si", 0.668, 0.8355, 0.627], ["Si", 0.4977, 0.0004, 0.625], ["Si", 0.6667, 0.3341, 0.6254], ["Si", 0.834, 0.6672, 0.626], ["Si", 0.8334, 0.1689, 0.6267], ["C", 0.1658, 0.665, 0.6123], ["C", 0.3313, 0.999, 0.6111], ["C", 0.1671, 0.1666, 0.6117], ["C", 0.3336, 0.5013, 0.612], ["C", 0.5016, 0.8351, 0.6117], ["C", 0.5, 0.3351, 0.6119], ["C", 0.6694, 0.6701, 0.6117], ["C", 0.8332, 0.0017, 0.6127], ["C", 0.6661, 0.1669, 0.6118], ["C", 0.8337, 0.5007, 0.6116], ["C", 1.0, 0.8339, 0.6125], ["C", 0.0002, 0.3335, 0.6122], ["Si", 0.1662, 0.6658, 0.5687], ["Si", 0.3324, 0.9995, 0.5683], ["Si", 0.1666, 0.1664, 0.5688], ["Si", 0.3331, 0.5, 0.5687], ["Si", 0.5007, 0.8338, 0.5685], ["Si", 0.4999, 0.3337, 0.5685], ["Si", 0.6675, 0.6677, 0.5686], ["Si", 0.8332, 0.0003, 0.5691], ["Si", 0.6667, 0.1666, 0.5685], ["Si", 0.8334, 0.5, 0.5685], ["Si", 1.0, 0.8335, 0.5689], ["Si", 1.0, 0.3332, 0.5689], ["C", 0.1667, 0.5, 0.5542], ["C", 0.3333, 0.8333, 0.5542], ["C", 0.1667, 1.0, 0.5542], ["C", 0.3333, 0.3333, 0.5542], ["C", 0.5, 0.6667, 0.5542], ["C", 0.5, 0.1667, 0.5542], ["C", 0.6667, 0.5, 0.5542], ["C", 0.8333, 0.8333, 0.5542], ["C", 0.6667, 1.0, 0.5542], ["C", 0.8333, 0.3333, 0.5542], ["C", 0.0, 0.6667, 0.5542], ["C", 0.0, 0.1667, 0.5542], ["Si", 0.1667, 0.5, 0.511], ["Si", 0.3333, 0.8333, 0.511], ["Si", 0.1667, 1.0, 0.511], ["Si", 0.3333, 0.3333, 0.511], ["Si", 0.5, 0.6667, 0.511], ["Si", 0.5, 0.1667, 0.511], ["Si", 0.6667, 0.5, 0.511], ["Si", 0.8333, 0.8333, 0.511], ["Si", 0.6667, 1.0, 0.511], ["Si", 0.8333, 0.3333, 0.511], ["Si", 0.0, 0.6667, 0.511], ["Si", 0.0, 0.1667, 0.511], ["C", 0.1667, 0.6667, 0.4965], ["C", 0.3333, 0.0, 0.4965], ["C", 0.1667, 0.1667, 0.4965], ["C", 0.3333, 0.5, 0.4965], ["C", 0.5, 0.8333, 0.4965], ["C", 0.5, 0.3333, 0.4965], ["C", 0.6667, 0.6667, 0.4965], ["C", 0.8333, 0.0, 0.4965], ["C", 0.6667, 0.1667, 0.4965], ["C", 0.8333, 0.5, 0.4965], ["C", 0.0, 0.8333, 0.4965], ["C", 0.0, 0.3333, 0.4965], ["Si", 0.1667, 0.6667, 0.4534], ["Si", 0.3333, 0.0, 0.4534], ["Si", 0.1667, 0.1667, 0.4534], ["Si", 0.3333, 0.5, 0.4534], ["Si", 0.5, 0.8333, 0.4534], ["Si", 0.5, 0.3333, 0.4534], ["Si", 0.6667, 0.6667, 0.4534], ["Si", 0.8333, 0.0, 0.4534], ["Si", 0.6667, 0.1667, 0.4534], ["Si", 0.8333, 0.5, 0.4534], ["Si", 0.0, 0.8333, 0.4534], ["Si", 0.0, 0.3333, 0.4534], ["C", 1.0, 0.5, 0.4392], ["C", 0.1667, 0.8333, 0.4392], ["C", 0.0, 0.0, 0.4392], ["C", 0.1667, 0.3333, 0.4392], ["C", 0.3333, 0.6667, 0.4392], ["C", 0.3333, 0.1667, 0.4392], ["C", 0.5, 0.5, 0.4392], ["C", 0.6667, 0.8333, 0.4392], ["C", 0.5, 1.0, 0.4392], ["C", 0.6667, 0.3333, 0.4392], ["C", 0.8333, 0.6667, 0.4392], ["C", 0.8333, 0.1667, 0.4392], ["Si", 1.0, 0.5, 0.3959], ["Si", 0.1667, 0.8333, 0.3959], ["Si", 0.0, 0.0, 0.3959], ["Si", 0.1667, 0.3333, 0.3959], ["Si", 0.3333, 0.6667, 0.3959], ["Si", 0.3333, 0.1667, 0.3959], ["Si", 0.5, 0.5, 0.3959], ["Si", 0.6667, 0.8333, 0.3959], ["Si", 0.5, 1.0, 0.3959], ["Si", 0.6667, 0.3333, 0.3959], ["Si", 0.8333, 0.6667, 0.3959], ["Si", 0.8333, 0.1667, 0.3959], ["C", 0.1667, 0.6667, 0.3815], ["C", 0.3333, 0.0, 0.3815], ["C", 0.1667, 0.1667, 0.3815], ["C", 0.3333, 0.5, 0.3815], ["C", 0.5, 0.8333, 0.3815], ["C", 0.5, 0.3333, 0.3815], ["C", 0.6667, 0.6667, 0.3815], ["C", 0.8333, 0.0, 0.3815], ["C", 0.6667, 0.1667, 0.3815], ["C", 0.8333, 0.5, 0.3815], ["C", 0.0, 0.8333, 0.3815], ["C", 0.0, 0.3333, 0.3815], ["H", 0.1667, 0.6667, 0.3571], ["H", 0.3333, 0.0, 0.3571], ["H", 0.1667, 0.1667, 0.3571], ["H", 0.3333, 0.5, 0.3571], ["H", 0.5, 0.8333, 0.3571], ["H", 0.5, 0.3333, 0.3571], ["H", 0.6667, 0.6667, 0.3571], ["H", 0.8333, 0.0, 0.3571], ["H", 0.6667, 0.1667, 0.3571], ["H", 0.8333, 0.5, 0.3571], ["H", 0.0, 0.8333, 0.3571], ["H", 0.0, 0.3333, 0.3571], ["Si", 0.001, 0.5001, 0.9998], ["Si", 0.1678, 0.8332, 0.0002], ["Si", 0.9978, 0.9972, 0.0009], ["Si", 0.165, 0.3324, 0.9983], ["Si", 0.3312, 0.6658, 0.9999], ["Si", 0.3313, 0.1652, 0.0005], ["Si", 0.4987, 0.4996, 0.0004], ["Si", 0.6668, 0.8304, 1.0], ["Si", 0.4998, 0.0025, 0.0], ["Si", 0.6689, 0.3321, 0.9996], ["Si", 0.8302, 0.6617, 0.9999], ["Si", 0.8338, 0.1633, 0.9993], ["C", 0.1656, 0.6655, 0.0147], ["C", 0.3337, 0.0001, 0.015], ["C", 0.1652, 0.1658, 0.0139], ["C", 0.3321, 0.499, 0.0138], ["C", 0.5004, 0.8339, 0.013], ["C", 0.5008, 0.3326, 0.0133], ["C", 0.6662, 0.6652, 0.0147], ["C", 0.8315, 0.9978, 0.0146], ["C", 0.6681, 0.1659, 0.014], ["C", 0.8338, 0.4984, 0.0142], ["C", 0.9983, 0.8301, 0.0137], ["C", 0.9984, 0.3321, 0.0135], ["Si", 0.1662, 0.6662, 0.0575], ["Si", 0.3333, 0.9998, 0.0577], ["Si", 0.1663, 0.1667, 0.0572], ["Si", 0.3327, 0.4996, 0.0571], ["Si", 0.5002, 0.8335, 0.057], ["Si", 0.5002, 0.3332, 0.0571], ["Si", 0.6667, 0.6666, 0.0576], ["Si", 0.8327, 0.9997, 0.0576], ["Si", 0.6672, 0.1666, 0.0573], ["Si", 0.8335, 0.4996, 0.0574], ["Si", 0.9996, 0.8324, 0.0573], ["Si", 0.9995, 0.3331, 0.057], ["C", 0.1667, 0.5, 0.0718], ["C", 0.3333, 0.8333, 0.0718], ["C", 0.1667, 1.0, 0.0718], ["C", 0.3333, 0.3333, 0.0718], ["C", 0.5, 0.6667, 0.0718], ["C", 0.5, 0.1667, 0.0718], ["C", 0.6667, 0.5, 0.0718], ["C", 0.8333, 0.8333, 0.0718], ["C", 0.6667, 1.0, 0.0718], ["C", 0.8333, 0.3333, 0.0718], ["C", 0.0, 0.6667, 0.0718], ["C", 0.0, 0.1667, 0.0718], ["Si", 0.1667, 0.5, 0.115], ["Si", 0.3333, 0.8333, 0.115], ["Si", 0.1667, 1.0, 0.115], ["Si", 0.3333, 0.3333, 0.115], ["Si", 0.5, 0.6667, 0.115], ["Si", 0.5, 0.1667, 0.115], ["Si", 0.6667, 0.5, 0.115], ["Si", 0.8333, 0.8333, 0.115], ["Si", 0.6667, 1.0, 0.115], ["Si", 0.8333, 0.3333, 0.115], ["Si", 0.0, 0.6667, 0.115], ["Si", 0.0, 0.1667, 0.115], ["C", 0.1667, 0.6667, 0.1294], ["C", 0.3333, 0.0, 0.1294], ["C", 0.1667, 0.1667, 0.1294], ["C", 0.3333, 0.5, 0.1294], ["C", 0.5, 0.8333, 0.1294], ["C", 0.5, 0.3333, 0.1294], ["C", 0.6667, 0.6667, 0.1294], ["C", 0.8333, 0.0, 0.1294], ["C", 0.6667, 0.1667, 0.1294], ["C", 0.8333, 0.5, 0.1294], ["C", 0.0, 0.8333, 0.1294], ["C", 0.0, 0.3333, 0.1294], ["Si", 0.1667, 0.6667, 0.1726], ["Si", 0.3333, 0.0, 0.1726], ["Si", 0.1667, 0.1667, 0.1726], ["Si", 0.3333, 0.5, 0.1726], ["Si", 0.5, 0.8333, 0.1726], ["Si", 0.5, 0.3333, 0.1726], ["Si", 0.6667, 0.6667, 0.1726], ["Si", 0.8333, 0.0, 0.1726], ["Si", 0.6667, 0.1667, 0.1726], ["Si", 0.8333, 0.5, 0.1726], ["Si", 0.0, 0.8333, 0.1726], ["Si", 0.0, 0.3333, 0.1726], ["C", 1.0, 0.5, 0.1868], ["C", 0.1667, 0.8333, 0.1868], ["C", 0.0, 0.0, 0.1868], ["C", 0.1667, 0.3333, 0.1868], ["C", 0.3333, 0.6667, 0.1868], ["C", 0.3333, 0.1667, 0.1868], ["C", 0.5, 0.5, 0.1868], ["C", 0.6667, 0.8333, 0.1868], ["C", 0.5, 1.0, 0.1868], ["C", 0.6667, 0.3333, 0.1868], ["C", 0.8333, 0.6667, 0.1868], ["C", 0.8333, 0.1667, 0.1868], ["Si", 1.0, 0.5, 0.2301], ["Si", 0.1667, 0.8333, 0.2301], ["Si", 0.0, 0.0, 0.2301], ["Si", 0.1667, 0.3333, 0.2301], ["Si", 0.3333, 0.6667, 0.2301], ["Si", 0.3333, 0.1667, 0.2301], ["Si", 0.5, 0.5, 0.2301], ["Si", 0.6667, 0.8333, 0.2301], ["Si", 0.5, 1.0, 0.2301], ["Si", 0.6667, 0.3333, 0.2301], ["Si", 0.8333, 0.6667, 0.2301], ["Si", 0.8333, 0.1667, 0.2301], ["C", 0.1667, 0.6667, 0.2445], ["C", 0.3333, 0.0, 0.2445], ["C", 0.1667, 0.1667, 0.2445], ["C", 0.3333, 0.5, 0.2445], ["C", 0.5, 0.8333, 0.2445], ["C", 0.5, 0.3333, 0.2445], ["C", 0.6667, 0.6667, 0.2445], ["C", 0.8333, 0.0, 0.2445], ["C", 0.6667, 0.1667, 0.2445], ["C", 0.8333, 0.5, 0.2445], ["C", 0.0, 0.8333, 0.2445], ["C", 0.0, 0.3333, 0.2445], ["H", 0.1667, 0.6667, 0.2689], ["H", 0.3333, 0.0, 0.2689], ["H", 0.1667, 0.1667, 0.2689], ["H", 0.3333, 0.5, 0.2689], ["H", 0.5, 0.8333, 0.2689], ["H", 0.5, 0.3333, 0.2689], ["H", 0.6667, 0.6667, 0.2689], ["H", 0.8333, 0.0, 0.2689], ["H", 0.6667, 0.1667, 0.2689], ["H", 0.8333, 0.5, 0.2689], ["H", 0.0, 0.8333, 0.2689], ["H", 0.0, 0.3333, 0.2689], ["O", 0.2939, 0.8256, 0.7727], ["O", 0.8028, 0.814, 0.9129], ["O", 0.4892, 0.0332, 0.8087], ["Ti", 0.6741, 0.4988, 0.6903], ["O", 0.5324, 0.2347, 0.7746], ["O", 0.8346, 0.6583, 0.6643], ["O", 0.341, 0.1627, 0.6632], ["N", 0.1842, 0.8396, 0.9611], ["N", 0.831, 0.5032, 0.7107], ["O", 0.7111, 0.8456, 0.8559], ["Y", 0.4918, 0.0302, 0.7546], ["Ti", 0.694, 0.1832, 0.8122], ["O", 0.7034, 0.0563, 0.7756], ["O", 0.6468, 0.1575, 0.7117], ["Ti", 0.9998, 0.6855, 0.694], ["O", 0.5312, 0.63, 0.9022], ["Ti", 0.7129, 0.8909, 0.7821], ["Ti", 0.4934, 0.6694, 0.6899], ["O", 0.4823, 0.0013, 0.6626], ["O", 0.2171, 0.5489, 0.9079], ["O", 0.8847, 0.7075, 0.8573], ["O", 0.3434, 0.5188, 0.7114], ["Ti", 0.3085, 0.4952, 0.8799], ["O", 0.3927, 0.4874, 0.7733], ["Y", 0.1677, 0.1705, 0.6926], ["Ti", 0.9296, 0.8989, 0.7471], ["O", 0.3729, 0.1313, 0.8531], ["O", 0.0738, 0.2757, 0.7942], ["O", 0.3131, 0.8479, 0.9121], ["Ti", 0.2014, 0.6965, 0.9366], ["O", 0.6874, 0.3326, 0.9618], ["O", 0.0079, 0.1177, 0.9119], ["Ti", 0.0086, 0.2161, 0.8378], ["O", 0.8301, 0.1486, 0.961], ["O", 0.5077, 0.5133, 0.9629], ["Ti", 0.2477, 0.2776, 0.7829], ["O", 0.7322, 0.8495, 0.7424], ["O", 0.7017, 0.5261, 0.9097], ["O", 0.2604, 0.266, 0.741], ["Ti", 0.8359, 0.5032, 0.9342], ["O", 0.17, 0.3271, 0.6635], ["Ti", 0.8506, 0.9785, 0.9358], ["O", 0.6618, 0.8334, 0.6652], ["Y", 0.5428, 0.3354, 0.8775], ["O", 0.5996, 0.5429, 0.8503], ["Y", 0.0288, 0.3362, 0.9254], ["O", 0.5026, 0.3322, 0.7107], ["Ti", 0.4349, 0.4527, 0.734], ["O", 0.0954, 0.5261, 0.7619], ["O", 0.9184, 0.2837, 0.7249], ["Y", 0.8177, 0.5391, 0.8146], ["O", 0.6769, 0.8223, 0.9618], ["O", 0.717, 0.0342, 0.9108], ["Ti", 0.8398, 0.3465, 0.6922], ["O", 0.9919, 0.6926, 0.7858], ["O", 0.3396, 0.3329, 0.8895], ["Ti", 0.9748, 0.3436, 0.7645], ["O", 0.9861, 0.5333, 0.8461], ["O", 0.0571, 0.0823, 0.8485], ["O", 0.2188, 0.0266, 0.9027], ["O", 0.9828, 0.4892, 0.6645], ["O", 0.0043, 0.5097, 0.9613], ["Ti", 0.5113, 0.5652, 0.8111], ["Ti", 0.3559, 0.9854, 0.8776], ["Ti", 0.3158, 0.0097, 0.9393], ["O", 0.3942, 0.3473, 0.8153], ["O", 0.3578, 0.5888, 0.8433], ["O", 0.6718, 0.607, 0.7929], ["O", 0.3212, 0.6708, 0.9628], ["O", 0.1717, 0.6941, 0.7115], ["O", 0.156, 0.333, 0.9619], ["O", 0.352, 0.6859, 0.6632], ["Ti", 0.7203, 0.7019, 0.8748], ["O", 0.9999, 0.0053, 0.6642], ["Ti", 0.6344, 0.6447, 0.9364], ["O", 0.2447, 0.1077, 0.7904], ["Ti", 0.5045, 0.1753, 0.6891], ["N", 0.6643, 0.3316, 0.6653], ["O", 0.4939, 0.832, 0.7109], ["Ti", 0.6789, 0.9877, 0.8699], ["N", 0.1131, 0.3265, 0.8699], ["O", 0.8144, 0.3355, 0.9148], ["O", 0.8109, 0.6374, 0.9622], ["O", 0.4928, 0.9267, 0.8614], ["Ti", 0.0354, 0.68, 0.8692], ["Ti", 0.6535, 0.1601, 0.933], ["O", 0.8284, 0.1776, 0.6644], ["O", 0.5383, 0.7601, 0.8009], ["Ti", 0.1567, 0.1579, 0.8844], ["Y", 0.3567, 0.7862, 0.8204], ["O", 0.3277, 0.1543, 0.9631], ["O", 0.6076, 0.6075, 0.7154], ["N", 0.7959, 0.138, 0.8414], ["N", 0.0102, 0.7957, 0.7274], ["O", 0.0076, 0.6306, 0.9114], ["O", 0.6415, 0.3057, 0.8328], ["O", 0.2134, 0.8212, 0.8535], ["O", 0.976, 0.0535, 0.7243], ["N", 0.5086, 0.1331, 0.9071], ["Ti", 0.4235, 0.1826, 0.8091], ["Ti", 0.1134, 0.7143, 0.7566], ["O", 0.5023, 0.0255, 0.9621], ["O", 0.1661, 0.8203, 0.6637], ["O", 0.9772, 0.985, 0.9638], ["O", 0.3576, 0.0003, 0.7127], ["Y", 0.7581, 0.0151, 0.702], ["Ti", 0.3321, 0.8372, 0.6911], ["O", 0.5181, 0.5258, 0.6626], ["O", 0.8972, 0.9317, 0.7876], ["O", 0.8389, 0.3456, 0.7903]]}, "definitions": "The barrier for holes is the channel's valence edge less the insulator's, and that for electrons is the insulator's conduction edge less the channel's. By our own rule, the glass's valence edge passes over one filled level for every 20 anions, which in oxides usually puts it 0.2 to 0.7 eV under the highest, and with nitrogen can put it further. Its conduction edge passes over up to as many empty levels that are spread over fewer than ten atoms.", "run_times": ["r²SCAN and HSE06 on the channel's crystal (8 atoms): 8 s on 16 vCPUs (Intel Xeon).", "melt, quench and vibrations of the glass with PET-MAD, 6 runs (104 atoms): 1,960 to 2,512 s each on 4 vCPUs (AMD EPYC).", "r²SCAN relaxation of the glass in the DFT code, 6 runs (104 atoms): 264 to 847 s each on 16 vCPUs (Intel Xeon).", "levels of the glass in the DFT code, once with HSE06 and twice with dielectric-dependent PBE0, 6 runs (104 atoms): 392 to 1,032 s each on 16 vCPUs (Intel Xeon).", "melt and quench of the insulator on the channel with PET-MAD, 10 runs (278 atoms): 1,164 to 3,029 s each on 16 vCPUs (AMD EPYC).", "r²SCAN relaxation of the stack in the DFT code, 10 runs (374 atoms): 220 to 716 s each on 16 vCPUs (Intel Xeon)."]}